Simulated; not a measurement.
{"formula": "La6ZnSb2", "space_group": "P-62m", "property": "relaxed structure and formation energy", "method": {"name": "r²SCAN+rVV10", "program": "dft", "known_error": "On compounds with a large volume per atom in our tests, it missed measured formation enthalpies by 0.06 eV per atom and volumes by 1.7% on average. Its competing phases and elements may have used any of our builds. Put on one zero, their energies agreed within 0.13 meV per atom in nine of ten, but about one magnetic run in fifty ended in another state."}, "notes": ["A learned potential took the relaxation's first steps, and DFT finished it. No distortion of lower symmetry was looked for, except any that an order of spins or orbitals brings, so the crystal may be unstable against one.", "The values with spin–orbit coupling rest on a further run, with no atom moved and the spins started along c. All the others leave it out.", "The hull is built from a list of measured and predicted phases of these elements, in the same method. Most of those were relaxed by a learned potential and then loosely by DFT, which in a few left the potential's cell as it was.", "The states at the Fermi level are averaged over about 0.1 eV.", "A label such as La1 counts that element's sites, in the structure's order.", "The formation energy is relative to double hcp La, hcp Zn and rhombohedral Sb.", "Our list of phases has no other structure of this formula, so none was compared.", "r²SCAN+rVV10 can give a metal moments that are too large, or that the real one lacks, and can choose the wrong order."], "values": {"formation_energy_eV_per_atom": -0.78, "energy_above_hull_meV_per_atom": 25, "cohesive_energy_eV_per_atom": 4.41, "band_gap_eV": 0.0, "states_at_fermi_level_per_eV_per_atom": 0.59, "unenhanced_sommerfeld_coefficient_mJ_per_K2_per_mol_of_atoms": 1.39, "density_g_per_cm3": 6.48, "volume_Å3_per_atom": 32.5, "magnetic_order": "ferromagnetic", "kind_of_order_is_decided_in_this_method": true, "net_moment_μB_per_formula_unit": 5.66, "formation_energy_with_spin_orbit_eV_per_atom": -0.782, "band_gap_with_spin_orbit_eV": 0.0, "states_at_fermi_level_with_spin_orbit_per_eV_per_atom": 0.6, "dimensions_of_bonding": 3, "is_polar": false, "nearest_neighbours_Å": {"La–Zn": 3.08, "La–Sb": 3.35}, "neighbours": {"La1": "4 Sb at 3.44 Å, 1 Zn at 3.62 Å and 6 La (2 at 3.70 and 4 at 3.88 Å)", "La2": "2 Zn at 3.08 Å, 2 Sb at 3.35 Å and 8 La (2 at 3.62, 2 at 3.70 and 4 at 3.88 Å)", "Zn": "9 La (6 at 3.08 and 3 at 3.62 Å)", "Sb": "9 La (3 at 3.35 and 6 at 3.44 Å)"}, "lowest_mixture_of_other_formulas": [{"formula": "La2Sb", "space_group": "I4/mmm", "share_of_atoms": 0.667, "formation_energy_eV_per_atom": -1.091, "structure_is_from": "the Materials Project"}, {"formula": "La2Zn", "space_group": "I4/mmm", "share_of_atoms": 0.333, "formation_energy_eV_per_atom": -0.233, "structure_is_by_analogy": true}], "energy_above_that_mixture_meV_per_atom": 25}, "structure": {"cell": {"a": 8.646, "c": 4.518}, "sites": [["La", "3f", 0.4191, 0, 0], ["La", "3g", 0.758, 0, 0.5], ["Zn", "1a", 0, 0, 0], ["Sb", "2d", "1/3", "2/3", 0.5]], "relaxed_in": "r²SCAN+rVV10", "before_relaxation": {"source": "a calculated one from the Alexandria database", "space_group": "P-62m", "cell": {"a": 8.666, "c": 4.427}, "sites": [["La", "3f", 0.4348, 0, 0], ["La", "3g", 0.7542, 0, 0.5], ["Zn", "1a", 0, 0, 0], ["Sb", "2d", "1/3", "2/3", 0.5]]}}, "notes_on_the_results": {"notes": ["The relaxed crystal is itself among the listed phases, one from Alexandria."]}, "run_times": {"relaxation_and_ground_state": ["The learned potential PET-MAD, first guess at the structure, which DFT may not use (9 atoms): 11 s on 4 vCPUs (AMD EPYC).", "r²SCAN+rVV10 single point, 4 runs: from 15 s (9 atoms, 128 k-points, light settings) to 67 s (18 atoms, 3×3×3 k-mesh, spin-polarised) on 4 vCPUs (AMD EPYC), summing to 2.4 min.", "r²SCAN+rVV10 single point, 10 runs (spin-polarised): from 13 s (9 atoms, 128 k-points, light settings) to 2.2 min (18 atoms, 216 k-points) on 16 vCPUs (AMD EPYC), summing to 6.9 min.", "r²SCAN+rVV10 relaxation, 6 runs (spin-polarised): from 34 s (9 atoms, 225 k-points, 5 steps) to 98 s (18 atoms, 81 k-points, 6 steps) on 16 vCPUs (AMD EPYC), summing to 6.1 min.", "r²SCAN+rVV10 single point (9 atoms, 128 k-points, spin-polarised, light settings): 2.6 min on 4 vCPUs (AMD EPYC).", "r²SCAN+rVV10 single point with band energies (9 atoms, 432 k-points, bands at 98 k-points, spin-polarised): 57 s on 16 vCPUs (AMD EPYC).", "r²SCAN+rVV10 single point with density of states (9 atoms, 112 k-points, 896-point k-mesh for the density of states, spin-polarised): 29 s on 16 vCPUs (AMD EPYC).", "r²SCAN+rVV10+SOC single point with density of states (9 atoms, 112 k-points, 896-point k-mesh for the density of states): 1.8 min on 16 vCPUs (AMD EPYC).", "Together these used 4.7 vCPU-hours."]}}